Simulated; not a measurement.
{"formula": "La8Co4Ag", "space_group": "C2/m", "property": "a calculation that gave no result", "of": {"calculation": "the spins' linear response", "settings": {"transition": "Curie", "functional": "r2SCAN"}}, "method": {"name": "the spins' linear response, for the crystal as relaxed in r²SCAN", "program": "dft"}, "notes": ["The remaining notes are on the crystal's structure and ground state.", "r²SCAN puts the magnetic metals Cr, Fe and Co too low in energy beside many of their compounds, so one that has been made can seem unstable, most of all where that element is among its competing phases."], "caution": "The crystal's structure or ground state is in some doubt; see the notes after the results.", "structure": {"cell": {"a": 13.424, "b": 8.268, "c": 8.768, "beta": 128.11}, "sites": [["La", "4i", 0.1696, 0, 0.1757], ["La", "4i", 0.2791, 0, 0.8408], ["La", "8j", 0.056, 0.2946, 0.3272], ["Co", "4g", 0, 0.3333, 0], ["Co", "4i", 0.1898, 0, 0.4606], ["Ag", "2c", 0, 0, 0.5]], "relaxed_in": "r²SCAN", "starting_structure": "a calculated one from the Alexandria database"}, "ground_state": {"method": "r²SCAN", "program": "dft", "energy_above_hull_meV_per_atom": 102, "magnetic_order": "ferromagnetic", "kind_of_order_is_decided_in_this_method": false}, "notes_on_the_results": {"notes": ["The calculation in r²SCAN gave no ordering temperature. The response couldn't be completed, as happens where a moment dies on the finer mesh or the state is unstable, so there are no values.", "The remaining notes are on the crystal's structure and ground state.", "The crystal's relaxation moved far from the starting structure.", "The magnetic order is undecided, since the lowest states are too close to rank with confidence. DFT often gives a metal weak moments that the real one lacks, so this one's may not be real."]}, "run_times": {"this_calculation": ["r²SCAN single point (13 atoms, 45 k-points, spin-polarised, light settings): 51 s on 4 vCPUs (Intel Xeon).", "r²SCAN single point with exchange couplings, stopped by an error (13 atoms, 252 k-points, spin-polarised): 7.0 min on 16 vCPUs (Intel Xeon).", "Together these used 1.9 vCPU-hours."]}}